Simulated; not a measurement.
{"formula": "YCr2Si2", "space_group": "I4/mmm", "property": "surface energy and work function", "of": {"face": "(1 0 1)", "terminations": ["Cr, with Si at 0.52 Å beneath it as cut", "Y, with Cr at 0.93 Å beneath it as cut"]}, "method": {"name": "r²SCAN on a slab", "program": "dft", "known_error": "In our r²SCAN tests on four faces of Fe and Ni, work functions were 0.25 to 1.0 eV too low, and Fe's mean surface energy matched measurement; other magnets' are untested."}, "notes": ["The slab was started in the crystal's magnetic order, and no other was tried at the face.", "The surface stress is rough: in our test on one face of a metal, it went from 0.8 to 1.9 N/m with the mesh and the thickness.", "The moments are sizes, for each element's outermost atoms, however deep those lie. Each is within a sphere whose radius is about 0.4 of its atom's shortest bond, so a change in that bond at the face changes the value by that alone.", "The cut breaks 17.6 Y–Cr (3.33 Å), 17.6 Y–Si (3.06 Å), 8.8 Cr–Cr (2.82 Å) and 8.8 Cr–Si (2.48 Å) bonds per nm², for the two new faces together.", "The slab's two sides differ, so its energy and stress are their means, and any pair of numbers is in the order of the terminations.", "The slab is bare and stoichiometric. A learned potential (PET-OMat) chose its cut and starting positions, from which r²SCAN relaxed it, with its middle held. A reconstruction may have been missed, and no other thickness was tried.", "The remaining notes are on the crystal's structure and ground state.", "r²SCAN can give a metal moments that are too large, or that the real one lacks, and can choose the wrong order.", "r²SCAN's large moments on Cr made several metals' volumes over 5% too large in our tests."], "values": {"mean_surface_energy_J_per_m2": 1.98, "work_function_eV": [4.11, 2.67], "mean_tensile_surface_stress_averaged_over_directions_N_per_m": -0.1, "outer_atoms_move_out_from_slab_middle_A": [{"Cr": -0.09}, {"Y": -0.26}], "moment_within_spheres_of_topmost_atoms_μB": [{"Cr": 3.39}, {"Cr": 3.26}], "their_moment_within_spheres_in_the_crystal_μB": [{"Cr": 2.89}, {"Cr": 2.89}]}, "structure": {"cell": {"a": 3.981, "c": 10.702}, "sites": [["Y", "2a", 0, 0, 0], ["Cr", "4d", 0, 0.5, 0.25], ["Si", "4e", 0, 0, 0.3886]], "relaxed_in": "r²SCAN", "starting_structure": "a calculated one from the Materials Project", "slab": {"atoms": 15, "thickness_A": 11.2, "surface_cell": {"a": 3.98, "b": 6.05, "gamma": 109.2}}}, "ground_state": {"method": "r²SCAN", "program": "dft", "energy_above_hull_meV_per_atom": 0, "magnetic_order": "antiferromagnetic"}, "notes_on_the_results": {"notes": ["Another cut of this face gives 1.99 J/m²."]}, "run_times": {"this_property": ["The learned potential PET-OMat, first guess at the structure, which DFT may not use (5 atoms): 9 s on 4 vCPUs (Intel Xeon).", "The learned potential PET-OMat, screening and relaxations of candidate slabs, 3 runs (at most 96 atoms): from 59 s (1 face) to 2.4 min (12 faces) on 16 vCPUs (AMD EPYC), summing to 4.4 min.", "r²SCAN relaxation in a fixed cell, 5 runs (spin-polarised, cell with vacuum): from 26 s (10 atoms, 100 k-points, 4 steps) to 1.9 min (30 atoms, 40 k-points, 5 steps) on 16 vCPUs (AMD EPYC), summing to 5.7 min.", "r²SCAN single point, 9 runs (spin-polarised): from 26 s (10 atoms, 196 k-points, cell with vacuum) to 2.0 min (30 atoms, 70 k-points, cell with vacuum) on 16 vCPUs (AMD EPYC), summing to 9.1 min.", "r²SCAN single point (5 atoms, 2,450 k-points, spin-polarised): 2.4 min on 4 vCPUs (AMD EPYC).", "Together these used 5.3 vCPU-hours.", "These runs were for 5 cuts of its faces together."]}}